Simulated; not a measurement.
{"material": "amorphous Ga₂O₃", "defect": "Sn in place of Ga", "method": "These results are calculated by density functional theory, in the hybrid HSE06 unless a key names another functional. The film is modelled by 6 periodic cells, with no surface, which were chosen from 8 for a low energy and a wide gap. First the learned potential PET-MAD-S 1.6 quenched them from the melt at about 50 K/ps, with springs to keep hot anions from pairing. r²SCAN then aged each by keeping whichever of over 100 local disturbances lowered it, and r²SCAN+rVV10 relaxed it to zero stress. Plain r²SCAN then relaxed its atoms once more. Each site is a random Ga atom of a cell. The film only relaxes about the defect, and isn't melted or annealed with it, so an impurity that was there during growth may be bonded otherwise. Our plane-wave PAW DFT code relaxed each charge at fixed volume and spin, first in r²SCAN (500 eV) from distorted starts and from the neighbouring charges' structures, and then in HSE06 (450 eV) from the best of those, at the k-point (¼, ¼, ¼), with Γ too for the band edges. Spin–orbit coupling and zero-point motion are left out. Charged cells have Kumagai and Oba's correction, and vertical levels that of Gake et al., both in our own code, with the film's dielectric constants from perturbation theory in r²SCAN, at Γ in one to three of its cells.", "known_error": "In our tests, mostly on vacancies, H and main-group guests in oxides and nitrides, a site's thermodynamic level in HSE06 moved by 0.05 eV in VASP at the same structures (root mean square), by 0.2 in a cell four times as large, and by 0.2 with 60% more starts, which moved a mean of six sites by 0.1. Most hardly moved, and a few by 1 eV or more. Those starts moved HSE06's vertical levels by 0.4 eV, and formation energies in both HSE06 and r²SCAN by 0.2, apart from two sites in Si₃N₄. Where we compared them, HSE06's gaps of such cells lay from about 1.5 eV under measured ones (SiO₂ and AlN) to about 1 over (Nb₂O₅), so whether a level near an edge is in a real film's gap isn't settled.", "check_against_measurements": "In HSE06, eleven vertical levels in amorphous oxides were 0.9 eV from measured absorption, photoemission and detrapping energies (root mean square), which misses our bar of 0.6, though an absorption also has the attraction that these leave out. The error in a change was 1.2 eV, against 2.1 for predicting none. HSE06's thermodynamic levels in two silicate glasses failed against redox potentials in melts: under 80% of pairs were in order, and changes were worse than predicting none. A melt compensates each charge and these cells don't, and the errors follow the defect's charge, by about 1 eV for each unit.", "definitions": "A level is the Fermi level at which two relaxed charges are equal in energy, whatever barrier lies between them. A vertical level keeps the atoms of its first charge, and has no attraction between electron and hole. Each method's edges are its own highest filled and lowest empty levels of the same cell with nothing added. They can be tail states, and they and the film's own traps can lie on the miscoordinated atoms that a fast quench leaves. U is the level at which a charge gains an electron less that at which it loses one. It is given only at sites where every carrier is on or beside the defect, and the spin on the Sn changes in both steps with no bond between anions made or broken, so its mean needn't be the difference of the mean levels. A carrier counts as spread if under about half of it lies in a sphere of 15 atoms' volume. So small a cell can't hold a shallow, hydrogen-like state. A state with no unpaired electron is spin-restricted. Each method has its own state of each charge, which is the lowest that it found, except that one with a spread carrier has to be 0.7 eV lower to count, and one with a carrier trapped elsewhere 0.5 eV. Charges that weren't tried can be lower, as the film itself can trap further carriers. A bond is any contact within 0.45 Å of the covalent radii's sum that no third atom bridges at over 80°. Formation energies have the Fermi level at the method's own valence edge, and exchange atoms with grey Sn and α-Ga. They leave out what the glass itself gained, where undoing the defect shows a gain. If the Sn held all the change, its formal valence would be the charge plus 3. An atom's spin or share is that in its Voronoi cell.", "charges_tried": ["+1", "0", "−1"], "site": "6 of 6", "place_angstrom": [4.43, 1.13, 6.6], "bonds_of_the_Ga_that_was_there_in_r2scan": "O at 1.83, O at 1.83, O at 1.83, O at 1.92 Å", "the_host_cells_atoms_by_number_of_bonds_in_r2scan": {"Ga": {"4": 22, "5": 18, "6": 2}, "O": {"2": 3, "3": 56, "4": 4}}, "structure_before_relaxing_made_from_the_r2scan_host": {"lattice_angstrom": [[10.767, -0.296, 0.068], [-0.297, 10.896, -0.041], [0.068, -0.041, 10.843]], "positions_angstrom": {"Ga1": [1.14, 9.29, 4.59], "Ga2": [8.13, 7.17, 9.25], "Ga3": [4.79, 4.86, 0.23], "Ga4": [2.76, 0.01, 2.78], "Ga5": [1.93, 0.48, 8.75], "Ga6": [10.46, 2.01, 8.88], "Ga7": [9.62, 10.47, 2.36], "Ga8": [2.63, 6.65, 9.75], "Ga9": [5.37, 4.27, 3.19], "Ga10": [-0.05, 8.77, 7.74], "Ga11": [5.37, 4.88, 6.39], "Ga12": [1.69, 6.55, 6.71], "Ga13": [8.33, 4.07, 7.97], "Ga14": [5.57, 1.28, 2.25], "Ga15": [6.08, 7.31, 3.98], "Ga16": [6.95, 11.04, 4.67], "Ga17": [4.02, 10.32, 0.0], "Ga18": [9.45, 6.31, 5.85], "Ga19": [8.25, 4.19, 0.0], "Ga20": [6.28, 8.05, 6.69], "Ga21": [5.65, 3.15, 8.64], "Ga22": [2.65, 7.14, 3.75], "Ga23": [8.39, 2.48, 2.87], "Ga24": [3.41, 2.12, 11.18], "Ga25": [9.33, 2.96, 5.45], "Ga26": [10.01, 5.32, 2.82], "Ga27": [4.48, 9.49, 4.92], "Ga28": [5.53, 7.92, 10.11], "Ga29": [7.33, 6.42, 1.52], "Ga30": [8.85, 9.33, 5.57], "Ga31": [0.51, 1.8, 3.92], "Ga32": [7.67, 0.89, 7.79], "Ga33": [1.18, 8.7, 1.13], "Ga34": [2.63, 3.78, 7.97], "Ga35": [0.85, 4.3, 10.81], "Ga36": [6.8, 9.46, 1.71], "Ga37": [7.45, 1.35, 10.71], "Ga38": [3.2, 9.1, 7.88], "Ga39": [9.34, 10.01, 10.29], "Ga40": [2.76, 3.79, 5.13], "Ga41": [2.18, 4.18, 2.38], "O42": [0.66, 10.89, 3.37], "O43": [6.39, 8.95, 4.95], "O44": [4.17, 9.08, 9.45], "O45": [4.62, 4.16, 4.86], "O46": [1.85, 3.05, 0.83], "O47": [8.11, 0.2, 9.44], "O48": [8.92, 5.49, 1.32], "O49": [6.5, -0.11, 2.95], "O50": [2.04, 2.83, 3.69], "O51": [9.03, 2.27, 7.66], "O52": [2.38, 5.37, 3.85], "O53": [0.07, 2.28, 5.57], "O54": [6.5, 7.65, 8.47], "O55": [3.31, 2.58, 6.48], "O56": [-0.04, 7.01, 7.15], "O57": [5.67, 0.92, 0.41], "O58": [4.03, 4.42, 1.88], "O59": [1.33, 8.23, 2.96], "O60": [5.92, 6.48, 5.75], "O61": [3.74, 1.43, 2.11], "O62": [6.7, 3.9, 7.17], "O63": [8.67, 10.06, 3.92], "O64": [8.17, 10.5, 0.97], "O65": [7.73, 10.59, 6.42], "O66": [5.39, 0.42, 5.21], "O67": [0.04, 0.58, 9.38], "O68": [8.01, 1.86, 4.66], "O69": [8.22, 2.55, 1.02], "O70": [10.43, 9.47, 0.98], "O71": [10.1, 3.4, 10.07], "O72": [6.35, 2.79, 2.83], "O73": [1.39, 9.46, 8.58], "O74": [2.65, 9.86, 1.26], "O75": [4.5, 3.23, 10.19], "O76": [6.45, 5.7, 3.11], "O77": [9.35, 8.56, 9.07], "O78": [8.32, 7.74, 6.36], "O79": [4.35, 6.46, 10.46], "O80": [1.32, 7.36, -0.02], "O81": [1.92, 4.76, 6.51], "O82": [9.19, 4.58, 6.39], "O83": [7.26, 7.95, 2.61], "O84": [0.71, 5.12, 1.68], "O85": [3.22, 0.03, 7.41], "O86": [4.56, 8.86, 6.66], "O87": [2.82, 10.2, 4.4], "O88": [4.4, 4.49, 7.96], "O89": [2.01, 4.9, 9.48], "O90": [1.53, 2.37, 8.52], "O91": [10.02, 1.42, 2.63], "O92": [5.3, 9.14, 0.75], "O93": [4.32, 7.93, 3.7], "O94": [5.84, 1.42, 7.87], "O95": [7.25, 7.6, 0.01], "O96": [9.37, 3.82, 3.69], "O97": [3.19, 0.66, 10.14], "O98": [7.31, 2.98, 9.57], "O99": [10.65, 9.31, 6.05], "O100": [2.78, 7.21, 8.01], "O101": [6.56, 5.01, 0.49], "O102": [8.53, 5.39, 9.23], "O103": [2.04, 7.79, 5.41], "O104": [9.96, 6.56, 4.15], "Sn105": [4.43, 1.13, 6.6]}}, "gap_in_hse06_ev": 3.7, "gap_in_r2scan_ev": 2.48, "levels": [{"charges": "+1/0", "above_valence_edge_in_hse06_ev": 3.75, "below_conduction_edge_in_hse06_ev": -0.06, "above_valence_edge_in_r2scan_ev": 2.75, "notes_on_hse06": ["Here it lies above the conduction edge, so charge 0 is at best metastable."]}, {"charges": "0/−1", "above_valence_edge_in_hse06_ev": 3.01, "below_conduction_edge_in_hse06_ev": 0.69, "above_valence_edge_in_r2scan_ev": 2.12}, {"charges": "+1/−1", "above_valence_edge_in_hse06_ev": 3.38, "below_conduction_edge_in_hse06_ev": 0.32, "above_valence_edge_in_r2scan_ev": 2.43}], "vertical_levels": [{"from_charge": "0", "to_charge": "+1", "above_valence_edge_in_hse06_ev": 1.54, "below_conduction_edge_in_hse06_ev": 2.15}, {"from_charge": "0", "to_charge": "−1", "above_valence_edge_in_hse06_ev": 4.1, "below_conduction_edge_in_hse06_ev": -0.4, "notes_on_hse06": ["Here it lies within the conduction band."]}, {"from_charge": "−1", "to_charge": "0", "above_valence_edge_in_hse06_ev": 1.52, "below_conduction_edge_in_hse06_ev": 2.18}], "u_by_charge_in_hse06_ev": {"0": -0.75}, "states_in_hse06": [{"charge": "+1", "unpaired_electrons": 0, "lowest_of_the_charges_tried_at_fermi_levels": "below 3.38 eV", "formation_energy_in_r2scan_ev": -0.38, "correction_included_in_hse06_ev": 0.28, "bonds_of_the_added_Sn": "O at 1.92, O at 1.93, O at 1.93, O at 2.01 Å", "unpaired_electrons_tried_in_either_method": [0], "starts": {"HSE06": 1, "r²SCAN": 8}, "largest_force_ev_per_angstrom": 0.011, "relaxed_positions_of_atoms_that_moved_over_0.15_angstrom": {"O55": [3.12, 2.56, 6.38], "O66": [5.44, 0.41, 5.06], "O86": [4.58, 9.01, 6.67], "O88": [4.33, 4.37, 7.9]}}, {"charge": "0", "unpaired_electrons": 1, "carriers": "on or beside the defect", "formation_energy_in_r2scan_ev": 2.37, "bonds_of_the_added_Sn": "O at 1.98, O at 2.01, O at 2.06, O at 2.11 Å", "atoms_with_most_spin": [{"atom": "Sn105", "spin": 0.45}, {"atom": "O55", "spin": 0.12, "from_the_added_atom_angstrom": 2.1, "bonds": "Ga at 1.85, Ga at 1.93, Sn at 2.06 Å"}, {"atom": "O66", "spin": 0.12, "from_the_added_atom_angstrom": 2.0, "bonds": "Ga at 1.92, Ga at 1.93, Sn at 2.01 Å"}], "unpaired_electrons_tried_in_either_method": [1], "starts": {"HSE06": 1, "r²SCAN": 13}, "largest_force_ev_per_angstrom": 0.018, "relaxed_positions_of_atoms_that_moved_over_0.15_angstrom": {"Ga5": [1.88, 0.66, 8.78], "Ga10": [0.18, 8.6, 7.84], "Ga11": [5.08, 5.08, 6.46], "Ga12": [1.89, 6.46, 6.71], "Ga13": [8.06, 4.1, 7.98], "Ga16": [7.07, 10.91, 4.62], "Ga21": [5.54, 2.91, 8.71], "Ga30": [8.99, 9.26, 5.63], "Ga34": [2.45, 3.98, 7.96], "Ga38": [3.16, 9.26, 7.9], "Ga40": [2.54, 4.09, 4.97], "O45": [4.44, 4.09, 4.95], "O49": [6.65, -0.09, 2.86], "O52": [2.38, 5.46, 3.71], "O55": [3.95, 2.94, 7.63], "O62": [6.25, 4.26, 7.6], "O66": [5.51, 0.31, 5.1], "O67": [0.0, 0.74, 9.5], "O73": [1.34, 9.72, 8.66], "O77": [9.48, 8.48, 9.11], "O80": [1.44, 7.33, 0.19], "O81": [1.5, 4.59, 6.38], "O82": [8.84, 4.55, 6.34], "O88": [3.55, 5.55, 7.32], "O90": [1.38, 2.47, 8.36], "O94": [5.98, 1.35, 7.73], "O99": [10.76, 9.23, 6.13], "O100": [2.26, 7.57, 8.16], "Sn105": [4.36, 1.37, 6.36]}}, {"charge": "−1", "unpaired_electrons": 0, "carriers": "on or beside the defect", "lowest_of_the_charges_tried_at_fermi_levels": "above 3.38 eV", "formation_energy_in_r2scan_ev": 4.48, "correction_included_in_hse06_ev": 0.01, "bonds_of_the_added_Sn": "O at 2.01, O at 2.08, O at 2.13, O at 2.38, Ga at 2.94 Å", "unpaired_electrons_tried_in_either_method": [0, 2], "starts": {"HSE06": 1, "r²SCAN": 31}, "largest_force_ev_per_angstrom": 0.039, "relaxed_positions_of_atoms_that_moved_over_0.15_angstrom": {"Ga5": [1.88, 0.67, 8.77], "Ga10": [0.23, 8.54, 7.84], "Ga11": [5.09, 5.13, 6.48], "Ga12": [1.9, 6.39, 6.68], "Ga13": [8.04, 4.09, 7.97], "Ga21": [5.52, 2.88, 8.7], "Ga30": [9.01, 9.29, 5.64], "Ga34": [2.45, 3.97, 7.99], "Ga38": [3.15, 9.29, 7.89], "O49": [6.64, -0.07, 2.86], "O50": [1.91, 2.86, 3.59], "O55": [3.92, 2.92, 7.75], "O56": [0.03, 6.84, 7.07], "O62": [6.24, 4.3, 7.65], "O67": [-0.01, 0.74, 9.54], "O73": [1.33, 9.73, 8.68], "O77": [9.5, 8.45, 9.11], "O79": [4.37, 6.47, 10.31], "O80": [1.45, 7.33, 0.13], "O81": [1.57, 4.51, 6.37], "O82": [8.81, 4.54, 6.33], "O85": [3.16, 0.17, 7.36], "O88": [3.57, 5.59, 7.36], "O90": [1.35, 2.46, 8.38], "O94": [5.96, 1.39, 7.66], "O99": [10.79, 9.19, 6.12], "O100": [2.2, 7.59, 8.12], "Sn105": [4.09, 1.5, 6.18]}}]}